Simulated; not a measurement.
{"formula": "CaReBr6", "space_group": "R-3", "property": "altermagnetism and spin splitting", "method": {"name": "r²SCAN+rVV10", "program": "dft", "known_error": "Its classing of a given order agreed with a second analysis for all 137 antiferromagnets in our tests, so it is as sure as the calculated order and structure."}, "notes": ["The values leave out spin–orbit coupling.", "The remaining notes are on the crystal's structure and ground state.", "Without a U, the gap in r²SCAN+rVV10 of a compound with moments on an open d shell can be several times too narrow.", "With spin–orbit coupling a gap in r²SCAN+rVV10 is usually too narrow, so it needn't be nearer the real one than the gap without.", "The magnetic orders were compared without spin–orbit coupling, which is strong on Re, and can change which is lowest.", "r²SCAN+rVV10 can choose the wrong magnetic order, or give one to a crystal that really has none."], "values": {"is_altermagnet": false, "largest_spin_moment_within_a_sphere_μB": 1.93}, "structure": {"cell": {"a": 6.622, "c": 18.353}, "sites": [["Ca", "3a", 0, 0, 0], ["Re", "3b", 0, 0, 0.5], ["Br", "18f", 0.0254, 0.3241, 0.4218]], "relaxed_in": "r²SCAN+rVV10", "starting_structure": "a calculated one from the Alexandria database"}, "ground_state": {"method": "r²SCAN+rVV10", "program": "dft", "energy_above_hull_meV_per_atom": 38, "magnetic_order": "antiferromagnetic"}, "notes_on_the_results": {"notes": ["In the calculated order, spins are opposed in 2/3 of the Re–Re pairs at 6.62 Å and in 2/3 at 7.21 Å. The real crystal's pattern can be another.", "It isn't an altermagnet, since a translation takes one spin's atoms to the other's, which makes the two spins' bands the same at every k-point. None of the orders that were searched is one."]}}